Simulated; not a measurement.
{"material": "Cs", "space_group": "Fm-3m (225)", "method": "Plane-wave PAW DFT in our DFT code, on a perfect, fully ordered crystal, which may really be disordered, or stable only at another pressure or temperature. The main method, r²SCAN, relaxed it at 0 K within its space group, and searched its primitive cell for a lower electronic or magnetic state. Its Fermi surface is in r²SCAN, PBEsol, LAK (the meta-GGA of Lebeda, Aschebrock and Kümmel), HSE06 and r²SCAN with spin–orbit coupling, all from that structure and any moments, with no further search. Spin–orbit coupling is left out unless it's named. The interpolated bands were cut into sheets at a row of energies, for a thermal mean at 295 K, and Chambers's formula was summed over the electrons' semiclassical orbits on them, without magnetic breakdown. Except in any section on phonons, the scattering isn't calculated. Every state is assumed to have either the same mean free path λ or the same relaxation time, whose size then cancels from the weak-field Hall coefficient.", "definitions": "The Hall tensor R is that of E = (R B) × J, and is negative for electrons. Its mean is a third of its trace. The Hall density is 1/|eR|, from that mean, and counts the carriers only for a single round pocket. ρλ is the resistivity times an equal path, and its mean is that of the mean conductivity. The Hall mobility is the size of the mean R over the mean resistivity, so in an anisotropic metal it mixes directions. It's left out where the anisotropy is extreme, or puts it above the mobility for every choice of axes. The ballistic conductance is per area of the named plane. x lies along a, y in the plane of a and b, and z at right angles to both.", "tests": "Our tests, as shares of a Hall tensor's largest component (or of 0.5e-10 m³/C, if that is more), for assumed scattering: in the main method, finer meshes and sheets moved about 4,000 metals' tensors at 0 K by a median 0.3%, about one in 100 by over 10%, and the worst by 56%. Our own sum over the triangles stands in for the orbits where the usual sheets failed, where ρλ differs over tenfold between directions, or where the tensors at 0 and 295 K lie very far apart. In PBEsol, VASP with BoltzTraP2 repeated 131 cells of up to 8 atoms within a median 2.5% for equal paths and 5% for equal times, though a tenth were over about 20% off, and the worst 73%. The finer settings moved the mean transverse magnetoresistance at 100 T nm by a median 0.3% of itself and up to 20%, where it's over 0.001%. HSE06's k-mesh is twice as coarse as the others', and neither it nor the phonons' meshes were tested.", "lab_check": "Our Hall coefficients missed their lab check, which was fixed beforehand for equal paths. In 16 nonmagnetic elements at room temperature, the main method's differed from the measured ones by a median 59%, and had the wrong sign in 5 of the 14 that aren't near zero. For equal times they differed by 41%, with one of those signs wrong and another value near zero, and with the phonons' own scattering by 24% (in 15), with none wrong. Most of the measurements were taken at second hand, and one doubtful one was left out.", "series": ["Elemental metals: Hall coefficients"], "with_the_phonons'_scattering": {"method": "The linearised Boltzmann equation was solved at 295 K, at each functional's own 0 K lattice and without spin–orbit coupling, with harmonic phonons and their couplings from density-functional perturbation theory. It leaves out thermal expansion, anharmonicity, defects and all other scattering. The mean free path is ρλ over the resistivity, averaged over three axes.", "by_method": {"r²SCAN": {"Hall_coefficient_1e-10_m3_C": -7.61, "resistivity_uohm_cm": 6.5, "mean_free_path_nm": 48.6, "Hall_mobility_cm2_V_s": 120.0, "cell_lengths_A": [7.923, 7.923, 7.923]}, "PBEsol": {"Hall_coefficient_1e-10_m3_C": -5.19, "resistivity_uohm_cm": 23.6, "mean_free_path_nm": 12.5, "Hall_mobility_cm2_V_s": 22.0, "cell_lengths_A": [7.584, 7.584, 7.584]}, "RPBE": {"Hall_coefficient_1e-10_m3_C": -7.64, "resistivity_uohm_cm": 24.1, "mean_free_path_nm": 13.7, "Hall_mobility_cm2_V_s": 32.0, "cell_lengths_A": [8.085, 8.085, 8.085]}}, "the_resistivity's_lab_check": "This method passed its lab check on elemental metals. At room temperature the main method differed from the measured phonon-limited resistivities of 7 nonmagnetic cubic metals by 8% on average (6 too low), and gave no value for one hexagonal one. In the one magnet, whose scattering by spins it leaves out, it was 55% too low. It differed from less certain values for Ru by 13% on average (all too low)."}, "Hall_coefficient_at_295_K_for_assumed_scattering_1e-10_m3_C": {"r²SCAN": {"equal_mean_free_paths": -7.61, "equal_relaxation_times": -7.44}, "PBEsol": {"equal_mean_free_paths": -6.19, "equal_relaxation_times": -6.81}, "LAK": {"equal_mean_free_paths": -7.57, "equal_relaxation_times": -7.38}, "HSE06": {"equal_mean_free_paths": -7.41, "equal_relaxation_times": -7.33}, "r²SCAN with spin–orbit coupling": {"equal_mean_free_paths": -7.62, "equal_relaxation_times": -7.45}}, "its_mean_for_equal_paths": {"sign": "All 5 methods with a value have it negative, though they share that assumption.", "range_across_methods_1e-10_m3_C": 1.43, "as_percent_of_their_mean_size": 20.0}, "from_that_mean": {"r²SCAN": {"sign": "as of electrons", "Hall_density_1e22_per_cm3": 0.821, "Hall_density_per_atom": 1.02, "Hall_mobility_for_each_nm_of_path_cm2_V_s": 2.41}, "PBEsol": {"sign": "as of electrons", "Hall_density_1e22_per_cm3": 1.01, "Hall_density_per_atom": 1.25, "Hall_mobility_for_each_nm_of_path_cm2_V_s": 1.94}, "LAK": {"sign": "as of electrons", "Hall_density_1e22_per_cm3": 0.825, "Hall_density_per_atom": 1.03, "Hall_mobility_for_each_nm_of_path_cm2_V_s": 2.39}, "HSE06": {"sign": "as of electrons", "Hall_density_1e22_per_cm3": 0.842, "Hall_density_per_atom": 1.05, "Hall_mobility_for_each_nm_of_path_cm2_V_s": 2.34}, "r²SCAN with spin–orbit coupling": {"sign": "as of electrons", "Hall_density_1e22_per_cm3": 0.819, "Hall_density_per_atom": 1.02, "Hall_mobility_for_each_nm_of_path_cm2_V_s": 2.41}}, "by_band_in_r²SCAN_for_equal_paths": {"about": "The bands near the Fermi level, upwards in energy, but for those with next to no part. Two that a screw axis sticks together on a face of the zone count as one.", "bands": [{"percent_of_the_conductivity": 100.0, "part_of_the_mean_Hall_coefficient_1e-10_m3_C": -7.61}]}, "magnetoresistance": {"about": "The rise of the resistivity in a field, in % and to no finer than 0.001, for equal paths. It depends only on the field times the path. A mean is over fields and currents along x, y and z. These values have no lab check.", "transverse_mean": {"r²SCAN": {"100 T nm": 0.022, "1000 T nm": 0.58}, "PBEsol": {"100 T nm": 0.11, "1000 T nm": 3.7}, "LAK": {"100 T nm": 0.025, "1000 T nm": 0.7}, "HSE06": {"100 T nm": 0.039, "1000 T nm": 1.1}, "r²SCAN with spin–orbit coupling": {"100 T nm": 0.02, "1000 T nm": 0.54}}, "longitudinal_mean": {"r²SCAN": {"100 T nm": 0.026, "1000 T nm": 0.65}, "PBEsol": {"100 T nm": 0.18, "1000 T nm": 5.2}, "LAK": {"100 T nm": 0.031, "1000 T nm": 0.81}, "HSE06": {"100 T nm": 0.05, "1000 T nm": 1.3}, "r²SCAN with spin–orbit coupling": {"100 T nm": 0.024, "1000 T nm": 0.6}}}, "Fermi_surface": {"r²SCAN": {"rho_lambda_1e-16_ohm_m2": 31.6, "mean_speed_1e5_m_s": 6.36, "ballistic_conductance_1e15_S_m2": {"(001)": 0.236, "(110)": 0.241, "(111)": 0.234}}, "PBEsol": {"rho_lambda_1e-16_ohm_m2": 31.9, "mean_speed_1e5_m_s": 5.79, "ballistic_conductance_1e15_S_m2": {"(001)": 0.227, "(110)": 0.241, "(111)": 0.235}}, "LAK": {"rho_lambda_1e-16_ohm_m2": 31.6, "mean_speed_1e5_m_s": 6.38, "ballistic_conductance_1e15_S_m2": {"(001)": 0.236, "(110)": 0.241, "(111)": 0.234}}, "HSE06": {"rho_lambda_1e-16_ohm_m2": 31.6, "mean_speed_1e5_m_s": 6.8, "ballistic_conductance_1e15_S_m2": {"(001)": 0.233, "(110)": 0.242, "(111)": 0.235}}, "r²SCAN with spin–orbit coupling": {"rho_lambda_1e-16_ohm_m2": 31.6, "mean_speed_1e5_m_s": 6.35, "ballistic_conductance_1e15_S_m2": {"(001)": 0.236, "(110)": 0.241, "(111)": 0.234}}}, "at_0_K": {"Hall_coefficient_1e-10_m3_C": {"r²SCAN": {"equal_mean_free_paths": -7.75, "equal_relaxation_times": -7.47}}, "largest_change_of_a_component_with_finer_meshes_and_sheets_in_r²SCAN": {"equal_mean_free_paths": {"1e-10_m3_C": 0.005, "percent_of_the_largest_component": 0.1}, "equal_relaxation_times": {"1e-10_m3_C": 0.002, "percent_of_the_largest_component": 0.0}}}, "copper_calculated_likewise": {"Hall_coefficient_at_295_K_1e-10_m3_C": {"with_the_phonons'_scattering": {"r²SCAN": -0.399, "PBEsol": -0.389, "RPBE": -0.477}, "equal_mean_free_paths": {"r²SCAN": -0.357, "PBEsol": -0.358, "LAK": -0.35, "HSE06": -0.375}, "equal_relaxation_times": {"r²SCAN": -0.452, "PBEsol": -0.453, "LAK": -0.444, "HSE06": -0.472}}, "transverse_magnetoresistance_at_100_T_nm_percent": {"r²SCAN": 0.027, "PBEsol": 0.027, "LAK": 0.027, "HSE06": 0.028}}, "structure_in_r²SCAN": {"conventional_cell": {"lengths_A": [7.9232, 7.9232, 7.9232], "angles_deg": [90.0, 90.0, 90.0]}, "primitive_vectors_A": [[0.0, 3.9616, 3.9616], [3.9616, 0.0, 3.9616], [3.9616, 3.9616, 0.0]], "fractional_sites": [["Cs", 0.0, 0.0, 0.0]]}, "run_times": ["r²SCAN relaxation of the crystal, with a search for lower electronic states, in our DFT code (1 atoms): 28 s on 32 vCPUs (Intel Xeon).", "r²SCAN Fermi sheets at 295 K, with their orbits in a magnetic field, in our DFT code (1 atoms): 8 s on 16 vCPUs (AMD EPYC).", "r²SCAN Fermi sheets at 0 K, with their orbits in a magnetic field, in our DFT code, 2 runs (1 atoms): 6 to 7 s each on 16 vCPUs (AMD EPYC).", "PBEsol Fermi sheets at 295 K, with their orbits in a magnetic field, in our DFT code (1 atoms): 9 s on 16 vCPUs (Intel Xeon).", "LAK Fermi sheets at 295 K, with their orbits in a magnetic field, in our DFT code (1 atoms): 10 s on 16 vCPUs (Intel Xeon).", "HSE06 Fermi sheets at 295 K, with their orbits in a magnetic field, in our DFT code (1 atoms): 25 s on 16 vCPUs (Intel Xeon).", "r²SCAN with spin–orbit coupling Fermi sheets at 295 K, with their orbits in a magnetic field, in our DFT code (1 atoms): 21 s on 16 vCPUs (Intel Xeon).", "r²SCAN phonons and their Hall coefficient, in our DFT code (1 atoms): 64 s on 32 vCPUs (Intel Xeon).", "PBEsol relaxation of the crystal, with a search for lower electronic states, in our DFT code (1 atoms): 14 s on 32 vCPUs (Intel Xeon).", "PBEsol phonons and their Hall coefficient, in our DFT code (1 atoms): 34 s on 32 vCPUs (AMD EPYC).", "RPBE relaxation of the crystal, with a search for lower electronic states, in our DFT code (1 atoms): 11 s on 32 vCPUs (AMD EPYC).", "RPBE phonons and their Hall coefficient, in our DFT code (1 atoms): 92 s on 32 vCPUs (Intel Xeon)."]}